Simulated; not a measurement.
{"formula": "Tl3NbBr2F6", "space_group": "P-3m1", "property": "refractive index and optical absorption", "method": {"name": "r²SCAN by independent particles, moved to HSE06's gap, without excitons, local fields, phonons or spin–orbit coupling", "program": "dft", "known_error": "In our tests on 54 crystals with direct gaps over 1.2 eV, it missed the refractive index measured below the gap by 3% on average, while Abbe numbers were about a quarter too high, and absorption near the edge was often only half the measured."}, "notes": ["If p, d or f levels of Tl form a band edge, spin–orbit coupling mixes them, which can brighten a weak or forbidden transition, though not one that parity forbids, and can shrink the spread between polarisations.", "The onsets share the error of HSE06's gap. We have no test on such crystals, and in our tests on other compounds of early transition metals HSE06 was usually wider than the measured gap, mostly an edge of absorption, by 0.4 to 1.0 eV.", "In our tests on five halides of Tl or Pb, HSE06's gap with the coupling was 0.4 to 1.0 eV narrower than the measured one.", "The remaining notes are on the crystal's structure and ground state.", "The gap of a halide in r²SCAN is typically 25 to 35% too narrow, by our tests.", "With spin–orbit coupling a gap in r²SCAN is usually too narrow, so it needn't be nearer the real one than the gap without."], "caution": "Some of these results are doubtful; see the notes after them.", "values": {"refractive_index_at_long_wavelengths": 1.96, "electronic_permittivity": 3.85, "refractive_index_at_589_nm": 2.04, "refractive_index_at_589_nm_by_polarisation": {"across c": 1.99, "along c": 2.15}, "birefringence_at_long_wavelengths": 0.135, "birefringence_at_589_nm": 0.158, "abbe_number": 15, "onset_of_direct_absorption_at_1_per_μm_eV": 3.19, "onset_above_band_gap_eV": 0.62, "onset_of_direct_absorption_at_10_per_μm_eV": 4.17, "direct_absorption_at_589_nm_per_μm": 0, "efficiency_of_an_ideal_solar_cell_0.5_μm_thick_by_direct_absorption_percent": 2.7}, "structure": {"cell": {"a": 8.237, "c": 4.637}, "sites": [["Tl", "3e", 0.5, 0, 0], ["Nb", "1b", 0, 0, 0.5], ["Br", "2d", "1/3", "2/3", 0.4886], ["F", "6i", 0.1096, 0.8904, 0.736]], "relaxed_in": "r²SCAN", "starting_structure": "a calculated one from the Alexandria database"}, "ground_state": {"method": "r²SCAN", "program": "dft", "energy_above_hull_meV_per_atom": 21, "magnetic_order": "none"}, "notes_on_the_results": {"notes": ["Every transition is moved up by 0.59 eV, which makes the least direct gap 2.87 eV, as in HSE06. The band gap in HSE06 is 2.57 eV, and without phonons nothing is absorbed between the two.", "The transition across r²SCAN's least direct gap, at A, is weak: its Kane energy 2|p|²/m is 0.02 eV, as a mean over polarisations (0.03 across c and 0.00 along c). That is summed over the 2 transitions within about 0.03 eV of the lowest. The first transition at that point whose mean Kane energy is 1 eV or more lies 1.11 eV higher.", "Direct absorption that is under 1 per μm, but can still matter in a thick piece, begins at the least direct gap of 2.87 eV.", "Some polarisation reaches 1 per μm at 3.18 eV, and at 3.47 eV all of them do, a spread of 0.29 eV. By axis, it is first reached at 3.18 eV across c and 3.47 eV along c.", "Up to 10 eV, the mean ε₂, smoothed by 0.1 eV, has peaks of 3.4 at 4.9 eV, 6.0 at 7.0 eV and 6.3 at 7.6 eV.", "Sunlight (AM1.5G) offers 5.4 mA/cm² above the band gap of 2.57 eV, of which a film 500 nm thick on a mirror, with no reflection at its front, absorbs 1.3 by direct transitions. With only the radiative loss of a perfect absorber with that gap, a film's efficiency would be 2.7%. With so indirect a gap a real film also absorbs with a phonon's help, as silicon does, and could be far more efficient.", "Spin–orbit coupling, which is left out, narrows the least direct gap by 0.25 eV, and may move the onsets by as much. The Abbe number would be lower, with the edge so near to blue light.", "The remaining notes are on the crystal's structure and ground state.", "The crystal's relaxation began in space group C2/m with 12 atoms in the primitive cell, and ended within 0.03 Å of the higher symmetry of space group P-3m1."]}, "run_times": {"this_property": ["HSE06 single point with band energies (12 atoms, 36 k-points, bands at 4 k-points): 27 s on 16 vCPUs (Intel Xeon).", "r²SCAN single point with independent-particle optics (12 atoms, 60 k-points, 111 bands, k·p interpolation between the k-points): 1.7 min on 4 vCPUs (Intel Xeon).", "r²SCAN single point with independent-particle optics (12 atoms, 60 k-points, 1 k-point for the optics, 26 empty bands): 23 s on 4 vCPUs (Intel Xeon).", "Together these used 15 vCPU-minutes."]}}